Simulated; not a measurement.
{"formula": "YbClF", "space_group": "P4/nmm", "property": "orbital make-up of the electronic states", "method": {"name": "r²SCAN, with Löwdin's projections of the states", "program": "our DFT code", "known_error": "In our tests on 61 crystals, our DFT code and VASP agreed within 0.05 eV on a centre and 1 point on a share nine times in ten, but another choice of orbitals often changes a share by 10 to 60% of itself, and typically moves a centre by 0.1 eV, or by 0.3 for an early metal's d and 0.7 for a metal's p."}, "notes": ["Our DFT code projects the states on free atoms' orbitals, made orthogonal by Löwdin's method, and our own script averages over energy, so counts and shares are approximate.", "A shell's centre is the mean energy of the middle 80% of its filled states, over all its element's atoms, and its marks are the means around their 10% and 90% points. Its count includes its share of the bonds, so a formally empty shell has one too.", "What a shell has below the lowest energy that is counted, as in the 2s bands of N, O and F, is left out, so its count can be short.", "Energies are from the valence-band top, and states are counted down to −12 eV. A shell may have gaps between its marks, so its centre is a mean and needn't be a level. Weight in a distant band can pull a mark far out, and the centre too.", "The shares of the highest filled and the lowest empty state are means over any states that are degenerate with them. Those within 0.3 eV can differ, since a flatter band nearby can outweigh that state.", "The rest of the states lies in shells that aren't named, such as most elements' outer s, or in no orbital, as between the atoms. Most metals' empty p shells aren't projected on, so their neighbours' counts and shares take in part of that weight.", "The d shell of Yb is wide enough to take in part of the neighbours' states, so its weight in the filled states can be too high.", "These states are calculated without spin–orbit coupling, which would split Yb 4f.", "The remaining notes are on the crystal's structure and ground state.", "r²SCAN binds trivalent Yb too weakly, by about 0.6 eV for each Yb atom beyond its usual error, and divalent YbCl₂ by 0.4, in our tests against measurement.", "r²SCAN puts ytterbium's filled 4f states too high, so the real gap may be much wider than r²SCAN's.", "With spin–orbit coupling a gap in r²SCAN is usually too narrow, so it needn't be nearer the real one than the gap without."], "values": {"filled_shells": {"Yb 5d": {"electrons_per_atom": 0.8, "centre_eV": -7.77, "lower_mark_eV": -9.3, "upper_mark_eV": -4.6}, "Yb 4f": {"electrons_per_atom": 13.9, "centre_eV": -0.07, "lower_mark_eV": -0.1, "upper_mark_eV": 0.0}, "Cl 3p": {"electrons_per_atom": 5.4, "centre_eV": -6.58, "lower_mark_eV": -7.9, "upper_mark_eV": -5.8}, "F 2p": {"electrons_per_atom": 5.6, "centre_eV": -8.44, "lower_mark_eV": -9.3, "upper_mark_eV": -7.3}}, "shares_within_0.3_eV_of_the_valence_band_top_percent": {"Yb 4f": 99}, "shares_within_0.3_eV_of_the_conduction_band_bottom_percent": {"Yb 5d": 71, "Yb 4f": 12, "Cl 3p": 1, "the rest": 16}, "shares_of_the_highest_filled_state_percent": {"Yb 4f": 99, "F 2p": 1}, "shares_of_the_lowest_empty_state_percent": {"Yb 5d": 68, "Yb 4f": 15, "the rest": 16}}, "structure": {"origin_choice": 2, "cell": {"a": 3.883, "c": 6.83}, "sites": [["Yb", "2c", 0.25, 0.25, 0.2045], ["Cl", "2c", 0.25, 0.25, 0.6445], ["F", "2a", 0.75, 0.25, 0]], "relaxed_in": "r²SCAN", "starting_structure": "a calculated one from the Materials Project"}, "ground_state": {"method": "r²SCAN", "program": "our DFT code", "energy_above_hull_meV_per_atom": 0, "magnetic_order": "none"}, "run_times": {"this_property": ["Our DFT code, r²SCAN single point with density of states (6 atoms, 320 k-points, 1,568-point k-mesh for the density of states): 22 s on 4 vCPUs (AMD EPYC)."]}}